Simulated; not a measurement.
{"formula": "Sr3CrSn2O9", "space_group": "C2/m", "property": "dielectric response", "method": {"name": "r²SCAN+U (U = 1 eV on Cr) finite displacements for the vibrations and the Born charges, by forces and Berry phases, and HSE06 perturbation theory for the electronic permittivity, at 0 K, in its magnetic order", "program": "dft", "known_error": "In our tests of this method on magnetic insulators in which HSE06 gave a value, most of them with a U, the electronic permittivity was typically 5% from the measured one (12 crystals, whose mean errors reached 10%), and the static one typically 7% (15, many measured at room temperature, whose mean errors reached 21%)."}, "notes": ["Perturbation theory here doesn't take r²SCAN with spin, so the electronic permittivity is HSE06's, on the same structure.", "The indices and the reflectance, at normal incidence, hold well below the gap and above the vibrations, and the polarisability is by Clausius and Mossotti's relation. A single permittivity is a mean over directions, and the single index and the reflectance follow from the mean electronic permittivity. The principal indices are listed lowest first, and the birefringence is their spread.", "Tensors have x along a and y in the plane of a and b, and a Born tensor is that of the atom at its site's listed position, with a row for each direction of the field. An element's sites are numbered in the structure's order.", "The listed frequencies are harmonic, at Γ and transverse, with each degenerate set given once, and a negative one is imaginary. Stability away from Γ wasn't calculated.", "The values leave out spin–orbit coupling.", "The remaining notes are on the crystal's structure and ground state.", "r²SCAN+U can choose the wrong magnetic order, or give one to a crystal that really has none.", "With a U, an order of the d orbitals can distort a crystal far more than it really does."], "caution": "Some of these results are doubtful; see the notes after them.", "values": {"static_permittivity": null, "electronic_permittivity": 4.36, "ionic_permittivity": null, "refractive_index": 2.09, "principal_refractive_indices": [2.029, 2.108, 2.126], "birefringence": 0.097, "reflectance_below_the_gap": 0.124, "electronic_polarisability_Å3_per_formula_unit": 23.9, "static_permittivity_tensor": null, "electronic_permittivity_tensor": [[4.22, 0, 0.15], [0, 4.52, 0], [0.15, 0, 4.34]], "born_charges_e": [{"site": "Sr1", "mean": 2.59, "tensor": [[2.39, 0, 0.09], [0, 2.36, 0], [-0.13, 0, 3.01]]}, {"site": "Sr2", "mean": 2.52, "tensor": [[2.59, 0, 0], [0, 2.65, 0], [0.08, 0, 2.33]]}, {"site": "Cr", "mean": 5.48, "tensor": [[4.85, 0, 0.85], [0, 6.52, 0], [0.62, 0, 5.09]]}, {"site": "Sn", "mean": 4.84, "tensor": [[4.65, 0, 0.11], [0, 4.9, 0], [0.28, 0, 4.96]]}, {"site": "O1", "mean": -2.39, "tensor": [[-2.57, 0, 0.45], [0, -1.98, 0], [0.79, 0, -2.62]]}, {"site": "O2", "mean": -2.38, "tensor": [[-2.11, 0.33, -0.38], [0.26, -2.44, 0.4], [-0.46, 0.63, -2.59]]}, {"site": "O3", "mean": -2.38, "tensor": [[-3.32, 0, 1.05], [0, -1.65, 0], [0.82, 0, -2.16]]}, {"site": "O4", "mean": -2.72, "tensor": [[-2.07, -0.77, -0.74], [-0.79, -3.45, -1.22], [-0.68, -1.05, -2.64]]}], "infrared_active_frequencies_cm-1": [-49, 48, 59, 89, 104, 110, 123, 124, 135, 203, 226, 230, 238, 250, 263, 312, 316, 333, 370, 371, 425, 530, 531, 645, 682, 685, 835], "permittivity_that_each_adds": null, "other_optical_frequencies_cm-1": [48, 59, 95, 106, 111, 141, 267, 268, 273, 355, 375, 423, 550, 609, 802], "highest_polar_longitudinal_frequency_cm-1": 842}, "structure": {"cell": {"a": 9.8, "b": 5.604, "c": 6.901, "beta": 90.45}, "sites": [["Sr", "2a", 0, 0, 0], ["Sr", "4i", 0.3328, 0, 0.6644], ["Cr", "2c", 0, 0, 0.5], ["Sn", "4i", 0.3351, 0, 0.1737], ["O", "2b", 0, 0.5, 0], ["O", "4e", 0.25, 0.25, 0], ["O", "4i", 0.174, 0, 0.3551], ["O", "8j", 0.0699, 0.2394, 0.6663]], "relaxed_in": "r²SCAN+U (U = 1 eV on Cr)", "starting_structure": "a calculated one from the Alexandria database"}, "ground_state": {"method": "r²SCAN+U", "program": "dft", "energy_above_hull_meV_per_atom": 53, "magnetic_order": "antiferromagnetic"}, "notes_on_the_results": {"notes": ["The static permittivity is too unsure to count as a result. A vibration at Γ is imaginary, at 49i cm⁻¹, so in r²SCAN+U the crystal would distort, unless zero-point motion or heat holds it. The ions' response holds only at a minimum. Moving the atoms along the vibration at 49i cm⁻¹ would lower the space group to C2. From the electrons and the real vibrations alone, the static permittivity would be 62.1 along b, and from 25.4 to 49.9 in the plane of a and c, with a mean of 45.8. That leaves out a polar vibration that came out imaginary or at zero, so a real crystal's value may be far higher for a field along that vibration's dipole.", "The lowest optical vibration's kinetic energy is 100% O, and the highest one's 97% O.", "By site, the lowest vibration's kinetic energy is 59% O2, 23% O1 and 14% O4.", "Where the gap without exact exchange is narrow or closed, as it is here, HSE06's electronic permittivity can be far off.", "The structure's symmetry forbids piezoelectricity.", "For comparison, the crystal was relaxed again and calculated wholly in PBEsol, with a U of 2.8 eV on Cr. Its volume there is 0.5% smaller. Its gap on the k-mesh is then 0.64 eV. That gives a mean electronic permittivity of 5.33 and no firm static one, with the lowest vibration at 85i cm⁻¹. That relaxation, and any run in PBEsol with phonons or Berry phases, count in this record's times, but not in its values.", "The remaining notes are on the crystal's structure and ground state.", "The crystal's relaxation began in space group P-3m1 with 15 atoms in the primitive cell, and didn't keep that symmetry.", "In our tests on oxides of tetravalent or pentavalent Cr, so narrow a gap in r²SCAN with a U was typically a quarter of HSE06's. So it may be several times too narrow, though the only one that we could set against measurement was too wide."]}, "run_times": {"this_property": ["r²SCAN+U finite-difference Γ-point phonons with their ground state (30 atoms, 72 k-points, spin-polarised): 27 min on 16 vCPUs (Intel Xeon).", "r²SCAN+U single point with Berry-phase polarisation, 28 runs (30 atoms, 168 k-points, spin-polarised): 34 s to 2.4 min each on 16 vCPUs (AMD EPYC), summing to 49 min.", "HSE06 single point (30 atoms, 24 k-points, spin-polarised): 14 min on 16 vCPUs (AMD EPYC).", "HSE06 DFPT permittivity and Born charges with their ground state (30 atoms, 24 k-points, further k-points of its own for the field's response, spin-polarised): 11 min on 32 vCPUs (AMD EPYC).", "PBEsol+U single point, 2 runs (30 atoms, 24 k-points, spin-polarised): 23 to 25 s each on 4 vCPUs (AMD EPYC).", "PBEsol+U single point, 2 runs (30 atoms, spin-polarised): 26 s (96 k-points) and 42 s (128 k-points) on 16 vCPUs (AMD EPYC).", "PBEsol+U search for the lowest filling of the orbitals (30 atoms, 8 k-points, spin-polarised, light settings): 93 s on 4 vCPUs (AMD EPYC).", "PBEsol+U relaxation (30 atoms, 48 k-points, spin-polarised, 8 steps): 33 s on 16 vCPUs (AMD EPYC).", "PBEsol+U single point with band energies, 2 runs (30 atoms, 96 k-points, spin-polarised): 36 s (bands at 37 k-points) and 62 s (bands at 117 k-points) on 16 vCPUs (AMD EPYC).", "PBEsol+U DFPT Γ-point phonons, permittivity and Born charges with their ground state (30 atoms, 96 k-points, further k-points of its own for the field's response, spin-polarised): 34 min on 16 vCPUs (AMD EPYC).", "Together these used 40 vCPU-hours."]}}